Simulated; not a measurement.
{"formula": "Sr3CaSe4", "space_group": "Cmmm", "property": "spin–orbit splittings at the band edges", "method": {"name": "r²SCAN with spin–orbit coupling", "program": "dft", "known_error": "In our tests on 11 semiconductors with no atom heavier than tellurium, r²SCAN's split-off energies were typically 5% under the measured ones (in Carrier and Wei, arXiv:cond-mat/0403409), while its gaps are usually too narrow, and its spin splittings have had only one test against measurement (Sakano et al., arXiv:1205.3005)."}, "notes": ["The bands, and so the gap, were made self-consistent with spin–orbit coupling, with no atom moved.", "The crystal has an inversion, which with time reversal keeps every level twofold, so no band's spins are split.", "Coordinates of k are in the reciprocal axes of the conventional cell.", "The remaining notes are on the crystal's structure and ground state.", "The gap in r²SCAN+rVV10 is typically 20 to 30% too narrow, by our tests."], "values": {"r²SCAN_gap_without_the_coupling_eV": 2.59, "r²SCAN_gap_with_the_coupling_eV": 2.46, "valence_top_at": "Γ", "conduction_bottom_at": "zone-boundary point k = (0, 1, 0.5)", "valence_split_off_energy_eV": 0.4, "valence_spin_splitting_meV": 0, "valence_spin_splitting_coefficient_α_eV_Å": 0, "conduction_spin_splitting_meV": 0, "conduction_spin_splitting_coefficient_α_eV_Å": 0}, "structure": {"cell": {"a": 8.717, "b": 12.323, "c": 4.357}, "sites": [["Sr", "2a", 0, 0, 0], ["Sr", "4f", 0.25, 0.25, 0.5], ["Ca", "2b", 0.5, 0, 0], ["Se", "4h", 0.2585, 0, 0.5], ["Se", "4i", 0, 0.2544, 0]], "relaxed_in": "r²SCAN+rVV10", "starting_structure": "a calculated one from the Alexandria database"}, "ground_state": {"method": "r²SCAN+rVV10", "program": "dft", "energy_above_hull_meV_per_atom": 12, "magnetic_order": "none"}, "notes_on_the_results": {"notes": ["Without the coupling, the valence edge at Γ has three levels within 3.7 meV. With it, the second pair of levels there lies 2.7 meV lower than the first, and the third 401 meV lower. That fits one threefold level which the crystal field has split, with a split-off energy of 399 meV, though the levels' orbitals weren't examined.", "Without the coupling, the conduction edge isn't a threefold level that lies clear of the other bands, so it gets no split-off energy."]}, "run_times": {"this_property": ["r²SCAN single point, 2 runs (8 atoms): 7 s (54 k-points) and 12 s (180 k-points) on 4 vCPUs (AMD EPYC).", "r²SCAN single point with band energies, 2 runs (8 atoms, 54 k-points): 18 s (bands at 31 k-points) and 25 s (bands at 72 k-points) on 4 vCPUs (AMD EPYC).", "r²SCAN+SOC single point with band energies (8 atoms, 54 k-points, with a search for the band edges over many further k-points): 11 s on 16 vCPUs (AMD EPYC).", "Together these used 7.1 vCPU-minutes."]}}